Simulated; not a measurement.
{"formula": "BaPt(AsO4)2", "space_group": "C2/m", "property": "band gap", "method": {"name": "HSE06, without phonons or spin–orbit coupling, but for the values that name the coupling", "program": "dft", "known_error": "We have no test on such crystals, and in our tests on nine compounds of Pd, Pt or Ir without moments, none an oxide, fluoride or chloride, HSE06 missed the measured gap by 0.3 eV on average, either way."}, "notes": ["If this gap lies between the filled and the empty d levels of Pt, excitations within that shell can absorb light far below it.", "The change that spin–orbit coupling makes to the gap is from HSE06 made self-consistent with it.", "Coordinates of k are in the reciprocal axes of the conventional cell."], "structure": {"cell": {"a": 8.154, "b": 5.436, "c": 7.888, "beta": 95.17}, "sites": [["Ba", "2a", 0, 0, 0], ["Pt", "2c", 0, 0, 0.5], ["As", "4i", 0.3732, 0, 0.6948], ["O", "4i", 0.2443, 0, 0.5148], ["O", "4i", 0.312, 0, 0.8899], ["O", "8j", 0.0001, 0.2466, 0.3108]], "relaxed_in": "r²SCAN", "starting_structure": "a calculated one, made by putting other elements into a structure from the Materials Project or the Crystallography Open Database and relaxing it with the learned potential PET-OMat"}, "values": {"band_gap_eV": 3.34, "gap_type": "indirect", "valence_top_at": "zone-boundary point k = (1, 0, 0)", "conduction_bottom_at": "zone-boundary point k = (0.5, 0.5, 0)", "least_direct_gap_eV": 3.52, "least_direct_gap_at": "zone-boundary point k = (1, 0, 0)", "band_gap_with_spin_orbit_eV": 3.44, "least_direct_gap_with_spin_orbit_eV": 3.6}, "ground_state": {"method": "r²SCAN", "program": "dft", "energy_above_hull_meV_per_atom": 21, "band_gap_eV": 1.96, "band_gap_with_spin_orbit_eV": 2.05, "magnetic_order": "none"}, "run_times": {"this_property": ["HSE06 single point with band energies, 2 runs (12 atoms): 14 s (24 k-points, bands at 1 k-point) and 25 s (63 k-points, bands at 7 k-points) on 16 vCPUs (AMD EPYC).", "HSE06+SOC single point with band energies (12 atoms, 24 k-points, bands at 1 k-point): 83 s on 16 vCPUs (AMD EPYC).", "Together these used 33 vCPU-minutes."]}}